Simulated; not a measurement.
{"formula": "NbV8Mo3", "space_group": "P3m1", "property": "Bader charges", "method": {"name": "r²SCAN, with Bader's analysis of the density", "program": "our DFT code", "known_error": "In our tests on over 100 crystals, our DFT code's and VASP's mean charges of an element differed by 0.01 e in the median, and by about 0.3 e at most, in perchlorates, where our DFT code's match a calculation with all the electrons."}, "notes": ["Sites are numbered by element in the order of the structure's list, and are given only where an element's atoms differ by 0.05 e or more.", "A Bader charge is not an oxidation state: in a salt it's usually smaller, and in an alloy it also counts how the atoms share the space.", "Our own script averages the atoms' charges, and gives any maximum of the density on a bond between two like atoms of a non-metal or metalloid to those atoms.", "Electrons between the atoms, as in an electride, count as an atom's unless the density has a maximum there."], "structure": {"cell": {"a": 4.974, "c": 8.061}, "sites": [["Nb", "1a", 0, 0, 0], ["V", "1b", "1/3", "2/3", 0.0619], ["V", "1b", "1/3", "2/3", 0.5609], ["V", "3d", 0.1639, 0.8361, 0.3144], ["V", "3d", 0.5026, 0.4974, 0.8086], ["Mo", "1a", 0, 0, 0.6211], ["Mo", "1c", "2/3", "1/3", 0.1223], ["Mo", "1c", "2/3", "1/3", 0.5014]], "relaxed_in": "r²SCAN", "starting_structure": "a calculated one from the Alexandria database"}, "values": {"mean_charges_e": {"Nb": 0.61, "V": 0.07, "Mo": -0.38}, "charges_of_unlike_sites_e": {"V1": -0.04, "V2": 0.07, "V3": 0.1, "V4": 0.06, "Mo1": -0.35, "Mo2": -0.47, "Mo3": -0.31}, "mean_basin_volumes_Å3": {"Nb": 15.9, "V": 12.6, "Mo": 18.8}}, "ground_state": {"method": "r²SCAN", "program": "our DFT code", "energy_above_hull_meV_per_atom": 87, "magnetic_order": "none"}, "run_times": {"this_property": ["Our DFT code, r²SCAN single point with Bader charges (12 atoms, 600 k-points): 2.6 min on 4 vCPUs (Intel Xeon)."]}}